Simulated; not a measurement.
{"formula": "ZnGa4As4S", "space_group": "R3m", "property": "point defect", "of": {"defect": "Ga vacancy", "site": ["Ga", "3a", 0, 0, 0.3978]}, "method": {"name": "r²SCAN supercell at one k-point, searched from several starting structures in PBEsol, corrected for its size, and set against HSE06's band edges", "program": "VASP 6.6.1, with our DFT code for the band edges and the permittivity, and pydefect 0.10.1 for the correction", "known_error": "This sort of defect wasn't checked systematically, but donors' levels deeper than 0.1 eV were 0.4 eV from measured ones on average, and anion vacancies' 0.6 eV, and localised holes were up to 0.8 eV too deep; formation energies were 0.5 eV off for Schottky and Frenkel pairs, nearly all in halides, and a like calculation of neutral oxygen vacancies was 0.8 eV off."}, "notes": ["At a charge of −1 or above, the vacancy's holes can bond the anions around it in many ways. So further starting structures brought those anions together, or moved one towards the empty site. The most promising new structures, if any, were also relaxed in r²SCAN, and count where it finds them clearly lower. A still lower one isn't ruled out.", "Only the nearest neighbours are listed, so longer bonds may be left out."], "caution": "Some of these results are doubtful; see the notes after them.", "structure": {"cell": {"a": 3.977, "c": 48.6}, "sites": [["Zn", "3a", 0, 0, 0], ["Ga", "3a", 0, 0, 0.1994], ["Ga", "3a", 0, 0, 0.3978], ["Ga", "3a", 0, 0, 0.6003], ["Ga", "3a", 0, 0, 0.7985], ["As", "3a", 0, 0, 0.1486], ["As", "3a", 0, 0, 0.5496], ["As", "3a", 0, 0, 0.7477], ["As", "3a", 0, 0, 0.9505], ["S", "3a", 0, 0, 0.3501]], "relaxed_in": "r²SCAN", "starting_structure": "a calculated one, made by putting other elements into a structure from the Materials Project or the Crystallography Open Database and relaxing it with the learned potential PET-OMat"}, "values": {"host_band_gap_eV": 1.42, "stable_charges": [-1, -2, -3], "further_charges_may_be_stable": true, "transition_levels": [{"charges": "-1/-2", "above_valence_band_eV": null, "below_conduction_band_eV": null}, {"charges": "-2/-3", "above_valence_band_eV": 0.9, "below_conduction_band_eV": 0.52, "kind": "hole localised at the defect"}], "formation_energy_with_fermi_level_at_valence_band_top_eV": {"-1": null, "-2": 2.73, "-3": 3.64}, "formation_energy_with_fermi_level_in_mid_gap_eV": 1.31, "growth_for_these_energies": {"favours_the_defect": "most", "chemical_potentials_from_elements_at_0_K_eV": {"Ga": -0.91}, "in_equilibrium_with": ["the phases into which the crystal would decompose, in its place", "elemental As", "solid GaAs from the Materials Project"]}, "opposite_growth": {"chemical_potentials_from_elements_at_0_K_eV": {"Ga": 0.0}, "in_equilibrium_with": ["the phases into which the crystal would decompose, in its place", "elemental Ga"], "adds_to_formation_energy_eV": 0.91}, "unpaired_electrons": {"-2": 1, "-3": 0}}, "ground_state": {"method": "r²SCAN", "program": "our DFT code", "energy_above_hull_meV_per_atom": 22, "magnetic_order": "none"}, "notes_on_the_results": {"notes": ["Charges from +1 to −3 were calculated, in a supercell of 70 atoms whose images lie 10.5 Å apart. There, at one mean-value k-point, away from Γ, VASP relaxed 23 defect structures with PBEsol, and then, with r²SCAN, the best at each charge that the defect held. A relaxation stops, often at its first step in the second functional, once it is predicted to gain under 4 meV more in the first or 8 meV in the second, and that gain is counted. One that runs out of steps may have up to 50 meV left. The size correction (after Kumagai and Oba) uses a static permittivity of 12.3 to 12.8 by axis. Of three sites it is on the one that is lowest at a charge of −3, by 0.74 and 1.41 eV in PBEsol. Its other charges were started only there, and on another site its levels may differ. Of the four sites that Ga has, only three were calculated.", "Aligned by the mean electrostatic potential, HSE06's valence-band top lies 0.16 eV below r²SCAN's, and its conduction-band bottom 0.24 eV above r²SCAN's, whose gap is 1.02 eV with the supercell's settings. Unless it is said below, a deep level stays put while those edges move, so its depth changes by that edge's shift.", "The level (−1/−2) isn't given: a further hole may well be held like the one before it, but this method can't show how deeply. At the level (−2/−3) the hole is localised on and around one As (one with 3 Ga neighbours). Its energy is taken from the orbital that it empties, in the distorted cell with that orbital filled, since r²SCAN would spread it out, and moves with the valence-band top from r²SCAN to HSE06. In our tests holes that spread this far over their neighbours came out 0.2 to 0.3 eV too deep in a cell of the usual size. It isn't known whether the defect can turn positive.", "At a charge of −3, its nearest S (at first 2.32 Å away) moves by under 0.05 Å on average, and its 3 nearest As (at first 2.43 Å away) move about 0.3 Å inwards. At a charge of −2 the defect has the localised hole. 24% of its orbital is on one As, with 23% in all on two more As nearby. The first As's 3 bonds to Ga, of 2.40 to 2.42 Å, lengthen by between 0.01 and 0.04 Å.", "At a charge of +1 it or the atoms near it can rearrange, but the best such structure that was found misses being stable by 0.64 eV where it comes nearest: one As atom nearby moves 2.3 Å, into the empty site, and then has 1 S at 2.32 Å and 2 As at 2.50 Å.", "These energies put the crystal 22 meV per atom above its competing phases of other formulas, which is within the functional's error, so it is taken as level with them, which narrows the chemical potentials' range or fixes them.", "The following capture's numbers are only for information, and aren't settled, since the carrier is loosely trapped, and in GaN such a one's emission came out 0.8 eV too low. At a charge of −2 the defect can capture an electron from the conduction-band bottom, which frees 0.52 eV. The atoms then move, by 2.4 amu^½ Å in mass-weighted distance, and give 0.22 eV to phonons, so the emission peaks at 0.30 eV. Of that relaxation, 0.07 eV is the correction for the cell's size, mostly for the ions' polarisation beyond it. The motion and its forces are only those within the cell. By the forces that set off that motion, the phonons' mean energy is 24 meV, and so the Huang–Rhys factor is 9.1. That makes the band 0.17 eV wide at half its height in the cold, and 0.26 eV at 300 K. The two states' parabolas cross 0.10 eV up, which is the classical barrier to capture without light. Any error in HSE06's gap passes into these energies.", "These further numbers aren't settled. By r²SCAN's own states, at +1, 0, −1, −2 and −3, without the trapped one, (0/−1) lies 0.92 eV inside the valence band, and (−1/−2) lies 0.03 eV inside the valence band. A carrier in a wide orbital is counted from its band edge there, and moves with it from r²SCAN to HSE06. The energy of so spread a hole depends on the cell. At its one k-point, the perfect crystal's highest filled level lies 0.22 eV below the valence-band top.", "Whether a charge more positive than −1 is stable isn't known, since that turns on an energy that this method can't give.", "These numbers aren't settled, and are only for information. With the Fermi level at the valence-band top, the formation energy came out at 3.19 eV at a charge of +1, 2.54 eV or less at 0 and 2.58 eV or less at −1. A bound isn't a run's energy, but that of the next charge with a weakly bound carrier added.", "With the Fermi level less than 0.21 eV below the conduction-band bottom its energy is below zero, so it would form until it had pushed the Fermi level back.", "The remaining notes are on the crystal's structure and ground state.", "At its size, the gap in r²SCAN is typically 20 to 40% too narrow, by our tests, and can be under half the real one."]}, "run_times": {"this_property": ["Our DFT code, r²SCAN single point (10 atoms, 49 k-points): 7 s on 4 vCPUs (Intel Xeon 6975P-C).", "Our DFT code, HSE06 single point with band energies (10 atoms, 100 k-points, bands at 2 k-points): 1.9 min on 16 vCPUs (AMD EPYC).", "Our DFT code, r²SCAN single point with band energies (10 atoms, 100 k-points, bands at 4 k-points): 11 s on 4 vCPUs (AMD EPYC).", "Our DFT code, r²SCAN DFPT Γ-point phonons, permittivity and Born charges with their ground state (10 atoms, 121 k-points, 484-point k-mesh for the density and further k-points of its own for the field's response): 3.0 min on 16 vCPUs (AMD EPYC).", "pydefect, finite-size charge corrections, 29 runs: 2 to 6 s each on 4 vCPUs, summing to 70 s.", "Its runs, timed or not, include those on the perfect crystal, and any on an element, but not those behind its hull of competing phases."]}}